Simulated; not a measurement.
{"formula": "Sb0.75Bi0.25Te", "space_group": "P-3m1", "property": "random alloy", "of": {"alloy": "Sb1-xBixTe", "x": 0.25}, "method": {"name": "r²SCAN+rVV10 on a special quasirandom cell of 48 atoms, at 0 K and without the entropy of mixing", "program": "The DFT code, and icet 4.0 for the arrangement", "known_error": "We have no test on such alloys, and in our tests on seven alloys with a gap and no moments, whose interaction parameters were between 0 and 0.25 eV, those lay 0.03 eV from measured or fitted values on average, usually above."}, "notes": ["Neither end member was found to have moments, and the cell was calculated without spin.", "The distances are means over each shared site's 3 or 6 nearest atoms.", "Bi is spread evenly over 3 kinds of site, though real atoms may prefer one.", "The formation energy is relative to rhombohedral Sb, rhombohedral Bi and trigonal Te."], "structure": {"cell": {"a": 4.329, "c": 24.465}, "sites": [[{"Sb": 0.75, "Bi": 0.25}, "2c", 0, 0, 0.1291], [{"Sb": 0.75, "Bi": 0.25}, "2d", "1/3", "2/3", 0.2913], [{"Sb": 0.75, "Bi": 0.25}, "2d", "1/3", "2/3", 0.5319], ["Te", "2c", 0, 0, 0.361], ["Te", "2d", "1/3", "2/3", 0.06], ["Te", "2d", "1/3", "2/3", 0.7894]], "relaxed_in": "r²SCAN+rVV10", "starting_structure": "one between the relaxed SbTe and BiTe, both begun in the structure of SbTe, which is a calculated one from the Materials Project"}, "values": {"mixing_energy_meV_per_atom": 0.7, "interaction_parameter_eV_per_shared_site": 0.008, "formation_energy_eV_per_atom": -0.135, "density_g_per_cm3": 6.8, "volume_Å3_per_atom": 33.09, "volume_above_vegards_law_percent": 0.2, "mean_nearest_neighbour_distances_Å": {"Sb–Sb": 2.91, "Sb–Bi": 2.98, "Sb–Te": 3.09, "Bi–Bi": 3.06, "Bi–Te": 3.14}}, "ground_state": {"method": "r²SCAN+rVV10", "program": "dft", "energy_above_hull_meV_per_atom": 18}, "notes_on_the_results": {"notes": ["Among measured and predicted phases the hull is of BiSb3Te6 (Cm), Sb and Bi2Te3 (R-3m), and lies 17 meV per atom below the end members in this structure, from which the mixing energy is taken.", "The structure is the supercell's average, in SbTe's symmetry, and the atoms lie up to 0.11 Å from its sites. A learned potential took the relaxation's first steps, and DFT finished it."]}, "run_times": {"this_property": ["r²SCAN+rVV10 single point, 3 runs (12 atoms): from 8 s (36 k-points, spin-polarised, light settings) to 38 s (27 k-points, spin-polarised) on 4 vCPUs (Intel Xeon), summing to 57 s.", "r²SCAN+rVV10 relaxation (12 atoms, 98 k-points, 7 steps): 10 s on 16 vCPUs (AMD EPYC).", "r²SCAN+rVV10 relaxation (12 atoms, 144 k-points, 5 steps): 32 s on 4 vCPUs (Intel Xeon 6975P-C).", "r²SCAN+rVV10 single point with band energies, 4 runs (12 atoms, 98 k-points): from 14 s (bands at 11 k-points) to 20 s (bands at 57 k-points) on 4 vCPUs, summing to 73 s.", "r²SCAN+rVV10 single point with band energies (12 atoms, 98 k-points, bands at 234 k-points): 19 s on 16 vCPUs (Intel Xeon).", "r²SCAN+rVV10 single point with density of states (12 atoms, 98 k-points, 784-point k-mesh for the density of states): 55 s on 4 vCPUs (Intel Xeon 6975P-C).", "r²SCAN+rVV10+SOC single point with density of states (12 atoms, 98 k-points, 784-point k-mesh for the density of states): 31 s on 16 vCPUs (AMD EPYC).", "r²SCAN+rVV10+SOC single point with band energies (12 atoms, 98 k-points, bands at 9 k-points): 13 s on 16 vCPUs (AMD EPYC).", "The learned potential PET-MAD, first guess at the structure, which DFT may not use (12 atoms): 13 s on 4 vCPUs (AMD EPYC).", "r²SCAN+rVV10 single point, 3 runs (12 atoms): from 8 s (36 k-points, light settings) to 36 s (25 k-points, spin-polarised) on 4 vCPUs (Intel Xeon), summing to 58 s.", "r²SCAN+rVV10 single point (48 atoms, 60 k-points): 2.9 min on 16 vCPUs (Intel Xeon).", "r²SCAN+rVV10 relaxation, 4 runs: from 7 s (12 atoms, 144 k-points, 2 steps) to 7.3 min (48 atoms, 36 k-points, 7 steps) on 16 vCPUs (Intel Xeon), summing to 8.0 min.", "r²SCAN+rVV10 single point with band energies, 8 runs: from 9 s (12 atoms, 98 k-points, bands at 39 k-points) to 3.8 min (48 atoms, 16 k-points, bands at 75 k-points) on 16 vCPUs, summing to 13 min.", "r²SCAN+rVV10 single point with band energies (12 atoms, 98 k-points, bands at 4 k-points): 25 s on 4 vCPUs (Intel Xeon).", "The learned potential PET-MAD, relaxations of the shaken end members, with the choice of their supercell, 2 runs: 38 s (48 atoms) and 44 s (84 atoms) on 4 vCPUs (AMD EPYC).", "HSE06 single point with band energies, 2 runs (12 atoms, bands at 3 k-points): 43 s (36 k-points) and 2.2 min (98 k-points) on 16 vCPUs (Intel Xeon).", "icet and the learned potential PET-MAD, search for a special quasirandom structure, and its relaxation to start DFT from (48 atoms): 43 s on 4 vCPUs (AMD EPYC).", "Together these used 8.0 vCPU-hours.", "Of these, the runs added for a random alloy's supercell (methods run: r²SCAN+rVV10, a learned potential, HSE06) used 7.7 vCPU-hours.", "A calculation may also rest on runs that weren't added for it.", "Its runs, timed or not, include those on its pure end members."]}}